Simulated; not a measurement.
{"formula": "Rb2Pt3Se4", "space_group": "Fmmm", "property": "band gap", "method": {"name": "HSE06, without phonons or spin–orbit coupling, but for the values that name the coupling", "program": "dft", "known_error": "In our tests on nine compounds of Pd, Pt or Ir without moments, none an oxide, fluoride or chloride, HSE06 missed the measured gap by 0.3 eV on average, either way."}, "notes": ["HSE06's band edges were sought on its k-mesh, at points where the ground state's bands lie at or near their edges, and where its own levels pointed to a narrower gap. So a place that symmetry doesn't fix is usually taken from those bands, and is only rough.", "The change that spin–orbit coupling makes to the gap is from HSE06 made self-consistent with it.", "Coordinates of k are in the reciprocal axes of the conventional cell."], "structure": {"cell": {"a": 6.506, "b": 11.346, "c": 12.998}, "sites": [["Rb", "8i", 0, 0, 0.3568], ["Pt", "4a", 0, 0, 0], ["Pt", "8e", 0.25, 0.25, 0], ["Se", "16m", 0, 0.166, 0.1227]], "relaxed_in": "r²SCAN+rVV10", "starting_structure": "a calculated one, made by putting other elements into a structure from the Materials Project or the Crystallography Open Database and relaxing it with the learned potential PET-OMat"}, "values": {"band_gap_eV": 1.86, "gap_type": "indirect", "valence_top_at": "zone-boundary point k = (0, 1, 1)", "conduction_bottom_at": "near k = (0.43, 0, 1)", "least_direct_gap_eV": 2.04, "least_direct_gap_at": "near k = (0, 0.89, 1)", "band_gap_with_spin_orbit_eV": 1.85, "least_direct_gap_with_spin_orbit_eV": 2.04}, "ground_state": {"method": "r²SCAN+rVV10", "program": "dft", "energy_above_hull_meV_per_atom": 15, "band_gap_eV": 1.16, "band_gap_with_spin_orbit_eV": 1.15, "magnetic_order": "none"}, "run_times": {"this_property": ["HSE06 single point with band energies, 2 runs (9 atoms): 12 s (3×3×3 k-mesh, bands at 3 k-points) and 24 s (4×4×4 k-mesh, bands at 5 k-points) on 16 vCPUs.", "HSE06+SOC single point with band energies (9 atoms, 3×3×3 k-mesh, bands at 3 k-points): 3.2 min on 16 vCPUs (Intel Xeon).", "Together these used 60 vCPU-minutes."]}}